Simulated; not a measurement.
{"formula": "CaMgRh", "space_group": "Pnma", "property": "optical response and colour of a metal", "method": {"name": "r²SCAN", "program": "dft", "known_error": "In our tests on 21 metals, its reflectance near 633 nm missed the measured one by 4 percentage points in the median, but by 19 to 28 in copper, TiN and AuAl₂, and in an earlier test by 38 in VN."}, "notes": ["The spectrum is that of independent particles, without local fields or spin–orbit coupling. The free electrons' damping isn't calculated, but taken as 0.1 eV. The transitions between bands are smeared by 0.1 eV, and their lifetimes, which would smooth peaks and dips, are left out.", "A reflectance is a flat surface's at normal incidence, and the colour is that of its mirror reflection in daylight. They and ε are means over polarisations. The film is free-standing and has that mean ε, and the sunlight is AM1.5G. The sphere is far smaller than the wavelength, and a value for a range is a mean over photon energy.", "The lowest plasmon is taken as the first energy at which ε₁ rises through zero with an ε₂ under 2, or under 5 if that zero is sharp. The strongest peak of energy loss can lie far higher."], "structure": {"cell": {"a": 7.205, "b": 4.173, "c": 8.376}, "sites": [["Ca", "4c", 0.0268, 0.25, 0.1737], ["Mg", "4c", 0.1392, 0.25, 0.5574], ["Rh", "4c", 0.2733, 0.25, 0.8683]], "relaxed_in": "r²SCAN", "starting_structure": "a calculated one from the Alexandria database"}, "values": {"unscreened_plasma_energy_of_free_electrons_eV": 3.66, "least_unscreened_plasma_energy_over_polarisations_eV": 3.45, "polarisation_of_plasmon_and_onset": "along c", "lowest_plasmon_eV": 7.81, "interband_onset_eV": null, "reflectance_percent": {"450 nm": 56, "550 nm": 58, "633 nm": 60, "650 nm": 60}, "permittivity_at_633_nm": {"ε1": -6.5, "ε2": 17}, "interband_ε2": {"0.5 eV": 53, "0.75 eV": 41, "1 eV": 32, "1.25 eV": 28, "1.5 eV": 24, "2 eV": 16, "3 eV": 8.8, "5 eV": 3.3}, "plasmonic_quality_−ε1/ε2_at_633_nm": 0.38, "colour_CIELAB": {"L*": 81, "a*": 1, "b*": 2, "C*": 2}, "sunlight_absorbed_by_an_opaque_piece_percent": 39, "daylight_through_a_10_nm_film_percent": 29, "width_of_hyperbolic_range_eV": 0.0, "absorption_of_a_small_sphere_in_water_um2_per_um3": {"400 to 700 nm": 22, "700 to 1350 nm": 5.6}, "mean_interband_ε2_from_800_to_2500_nm": 34}, "ground_state": {"method": "r²SCAN", "program": "dft", "energy_above_hull_meV_per_atom": 8, "magnetic_order": "none"}, "notes_on_the_results": {"notes": ["The free electrons' plasma energy is 3.66 eV (3.7 along a, 3.5 along b and 3.9 along c). The plasmon is given for light polarised along c, where the crystal conducts best. With the transitions between bands, the lowest plasmon lies at 7.81 eV, where that polarisation's ε₁ rises through zero and ε₂, with the free electrons' part, is 1.4. By axis, the lowest plasmons are: 7.97 eV along a, none under 8 eV along b and 7.81 eV along c.", "For light polarised along c, the ε₂ of the transitions between bands is already over 1 at 0.3 eV, the lowest energy that is looked at, so no onset is given. A clear window, in which it stays under 1 just above the plasmon, is looked for only where the plasmon lies under 5 eV.", "The absorption of a small sphere of it in water has no strong, clear peak between 0.5 and 5 eV, but rises to 153 μm² per μm³ by 5 eV. The sphere's plasmon needs ε₁ near −3.5 and a small ε₂.", "From 7.82 eV to 8 eV, the highest that is looked at, ε₁ is negative for one polarisation and positive for another. But to count as hyperbolic it has to be larger in size than ε₂ in both, and no such range is 0.05 eV wide. Within that stretch it comes nearest at 7.99 eV, where ε is 0.03 + 1.4i along a, −0.32 + 1.5i along b and 0.23 + 1.5i along c."]}, "run_times": {"this_property": ["r²SCAN single point with independent-particle optics (12 atoms, 270 k-points, 135-point k-mesh for the optics, 188 bands, k·p interpolation between the k-points): 2.6 min on 4 vCPUs (AMD EPYC)."]}}